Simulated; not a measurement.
{"formula": "Bi3SnO7", "space_group": "C222_1", "property": "orbital make-up of the electronic states", "method": {"name": "r²SCAN, with Löwdin's projections of the states", "program": "our DFT code", "known_error": "In our tests on 61 crystals, our DFT code and VASP agreed within 0.05 eV on a centre and 1 point on a share nine times in ten, but another choice of orbitals often changes a share by 10 to 60% of itself, and typically moves a centre by 0.1 eV, or by 0.3 for an early metal's d and 0.7 for a metal's p."}, "notes": ["Our DFT code projects the states on free atoms' orbitals, made orthogonal by Löwdin's method, and our own script averages over energy, so counts and shares are approximate.", "A shell's centre is the mean energy of the middle 80% of its filled states, over all its element's atoms, and its marks are the means around their 10% and 90% points. Its count includes its share of the bonds, so a formally empty shell has one too.", "What a shell has below the lowest energy that is counted, as in the 2s bands of N, O and F, is left out, so its count can be short.", "Energies are from the valence-band top, and states are counted down to −12 eV, or −17 for Bi 6s and Sn 5s. A shell may have gaps between its marks, so its centre is a mean and needn't be a level. Weight in a distant band can pull a mark far out, and the centre too.", "The shares of the highest filled and the lowest empty state are means over any states that are degenerate with them. Those within 0.3 eV can differ, since a flatter band nearby can outweigh that state.", "The rest of the states lies in shells that aren't named, such as most elements' outer s, or in no orbital, as between the atoms.", "These states are calculated without spin–orbit coupling, which would split Bi 6p and Sn 5p.", "The remaining notes are on the crystal's structure and ground state.", "The ground state's band edges weren't searched for again with spin–orbit coupling, so its gap with that may be too wide. The ground state's two gaps alone don't show whether spin–orbit coupling has inverted the bands.", "r²SCAN can choose the wrong magnetic order, or give one to a crystal that really has none."], "caution": "The crystal's structure or ground state is in some doubt; see the notes after the results.", "structure": {"cell": {"a": 7.804, "b": 10.764, "c": 7.667}, "sites": [["Bi", "4a", 0.0431, 0, 0], ["Bi", "8c", 0.2349, 0.2626, 0.7617], ["Sn", "4a", 0.5036, 0, 0], ["O", "4b", 0, 0.1378, 0.25], ["O", "4b", 0, 0.5693, 0.25], ["O", "4b", 0, 0.8548, 0.25], ["O", "8c", 0.1804, 0.3633, 0.0435], ["O", "8c", 0.2105, 0.3835, 0.4583]], "relaxed_in": "r²SCAN", "starting_structure": "a calculated one from the Alexandria database"}, "values": {"filled_shells": {"Bi 6s": {"electrons_per_atom": 1.7, "centre_eV": -8.58, "lower_mark_eV": -10.3, "upper_mark_eV": -0.7}, "Bi 6p": {"electrons_per_atom": 1.3, "centre_eV": -4.17, "lower_mark_eV": -5.4, "upper_mark_eV": -2.3}, "Sn 5s": {"electrons_per_atom": 0.6, "centre_eV": -6.77, "lower_mark_eV": -8.7, "upper_mark_eV": -4.7}, "Sn 5p": {"electrons_per_atom": 0.9, "centre_eV": -4.39, "lower_mark_eV": -5.8, "upper_mark_eV": -2.5}, "O 2p": {"electrons_per_atom": 5.0, "centre_eV": -2.93, "lower_mark_eV": -6.0, "upper_mark_eV": -1.1}}, "shares_within_0.3_eV_of_the_valence_band_top_percent": {"O 2p": 72, "Bi 6s": 22, "Bi 6p": 3, "the rest": 3}, "shares_within_0.3_eV_of_the_conduction_band_bottom_percent": {"O 2p": 71, "Bi 6s": 23, "Bi 6p": 3, "Sn 5p": 1, "the rest": 3}, "shares_of_the_highest_filled_state_percent": {"O 2p": 71, "Bi 6s": 23, "Bi 6p": 3, "the rest": 2}, "shares_of_the_lowest_empty_state_percent": {"O 2p": 70, "Bi 6s": 22, "Bi 6p": 3, "Sn 5p": 1, "the rest": 4}}, "ground_state": {"method": "r²SCAN", "program": "our DFT code", "energy_above_hull_meV_per_atom": 67, "magnetic_order": "antiferromagnetic"}, "notes_on_the_results": {"notes": ["The remaining notes are on the crystal's structure and ground state.", "In r²SCAN, a gap as narrow as this crystal's is often half the real one, or less.", "By the formula's charges, its Bi has a partly filled s shell, so in the real crystal those ions may split into two valences, and have no moments. In our tests the lowest forms of BaBiO₃, SrBiO₃ and BiO₂ had two Bi sites and no moments."]}, "run_times": {"this_property": ["Our DFT code, r²SCAN single point with density of states (44 atoms, 48 k-points, 336-point k-mesh for the density of states, spin-polarised): 5.4 min on 16 vCPUs (AMD EPYC)."]}}